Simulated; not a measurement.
{"formula": "PrFe4B4", "space_group": "P4_2/n", "property": "magnetic ground state among collinear orders", "method": {"name": "r²SCAN", "program": "our DFT code", "known_error": "On metals of V to Ni other than oxides and halides in our tests, it told rightly whether a magnet has a net moment or is an antiferromagnet in 82 of 96, made strong magnets' net moments 14% too large on average, and gave moments to 13 of 22 that have no magnetic order. Its competing phases and elements may have used one too. Put on one zero, their energies agreed within 0.13 meV per atom in nine of ten, but about one magnetic run in fifty ended in another state."}, "notes": ["The moments are spins alone, and a site's is that within a sphere whose radius is about 0.4 of its atom's shortest bond.", "Pr is calculated as trivalent, with its 4f electrons held in the core, so their moment and levels are left out. Its PAW file is pslibrary's, regenerated with an added f projector that was set by agreement with VASP.", "r²SCAN puts the magnetic metals Cr, Fe and Co too low in energy beside many of their compounds, so one that has been made can seem unstable, most of all where that element is among its competing phases.", "r²SCAN can give a metal moments that are too large, or that the real one lacks, and can choose the wrong order."], "caution": "Some of these results are doubtful; see the notes after them.", "values": {"magnetic_order_without_4f_moments": "antiferromagnetic", "kind_of_order_is_decided_in_this_method": true, "net_moment_without_4f_moments_μB_per_formula_unit": 0.0, "site_moments_without_4f_moments_μB": {"Pr": [0.04, -0.04], "Fe": [1.85, -1.85]}, "list_of_orders": [{"order": "the ground state's order (spins opposed in all of the Fe–Fe pairs at 2.52 Å, half at 2.62 Å, none at 2.71 Å and all at 3.92 Å)", "energy_meV_per_magnetic_atom": -108}, {"order": "spins opposed in all of the Fe–Fe pairs at 2.52 Å, half at 2.62 Å, none at 2.71 Å and half at 3.92 Å", "energy_meV_per_magnetic_atom": -90}, {"order": "spins opposed in all of the Fe–Fe pairs at 2.52 Å, half at 2.62 Å, none at 2.71 Å and none at 3.92 Å", "energy_meV_per_magnetic_atom": -76}, {"order": "spins opposed in none of the Fe–Fe pairs at 2.52 Å, half at 2.62 Å, none at 2.71 Å and half at 3.92 Å", "energy_meV_per_magnetic_atom": -51}, {"order": "parallel spins (1.2 μB on Fe)", "energy_meV_per_magnetic_atom": 0}]}, "structure": {"origin_choice": 2, "cell": {"a": 7.146, "c": 3.865}, "sites": [["Pr", "2a", 0.25, 0.25, 0.25], ["Fe", "8g", 0.1153, 0.6338, 0.1356], ["B", "8g", 0.0504, 0.9174, 0.1393]], "relaxed_in": "r²SCAN", "starting_structure": "a calculated one from the Materials Project"}, "ground_state": {"method": "r²SCAN", "program": "our DFT code", "energy_above_hull_meV_per_atom": 53}, "notes_on_the_results": {"notes": ["By their coarse meshes of k-points, the list's energies can be several meV off.", "Spins are opposed in all of the Fe–Fe pairs at 2.54 Å and in half at 2.64 Å.", "This is the lowest state found from 36 collinear starts. The list's distances and energies, per Fe, are from rougher runs with fewer k-points, on the structure relaxed from parallel spins. With the two compared states relaxed and with the full k-points, this state lies 119 meV per Fe below parallel spins. The list leaves out further states, from −48 up."]}}